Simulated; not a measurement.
{"formula": "La3RuPt", "space_group": "P2_1/c", "property": "Mössbauer parameters", "of": {"nucleus": "99Ru"}, "method": {"name": "r²SCAN", "program": "dft", "known_error": "In our tests its isomer shifts missed 11 measured ones by 0.06 mm/s on average, of a range of 1.9."}, "notes": ["The parameters are for atoms at rest. Velocities are for the γ ray of 89.4 keV. The coupling is eQVzz, for the excited level's tabulated quadrupole moment Q of +231 mb (Stone, IAEA, INDC(NDS)-0833, 2021).", "The isomer shift is against Ru metal, from the density at the nucleus by a straight line that is fitted to the measured shifts of 11 sites. Four of those are complex ions, which we calculated in salts of our own choice. We haven't compared this nucleus's calculated couplings with measured ones.", "Spin–orbit coupling is left out, which can move the gradients at and beside Pt. In our tests it moved some heavy elements' by next to nothing, and Bi's in Bi₂Se₃ by over half.", "Where the asymmetry is near 1, the signs and Vzz's axis say little."], "caution": "The crystal's structure or ground state is in some doubt; see the notes after the results.", "structure": {"cell": {"a": 8.813, "b": 7.611, "c": 8.776, "beta": 106.27}, "sites": [["La", "4e", 0.0401, 0.0081, 0.2234], ["La", "4e", 0.2872, 0.6665, 0.1043], ["La", "4e", 0.3412, 0.2017, 0.0221], ["Ru", "4e", 0.0455, 0.1922, 0.5008], ["Pt", "4e", 0.4002, 0.5288, 0.8213]], "relaxed_in": "r²SCAN", "starting_structure": "a calculated one from the Alexandria database"}, "values": {"sites": {"Ru": {"isomer_shift_mm_per_s": 0.1, "quadrupole_coupling_mm_per_s": -0.76, "Vzz_1e21_V_per_m2": -9.76, "asymmetry": 0.87, "Vzz_axis": "at 76° to its shortest bond (to La)"}}}, "ground_state": {"method": "r²SCAN", "program": "dft", "energy_above_hull_meV_per_atom": 30, "magnetic_order": "none"}, "notes_on_the_results": {"notes": ["By Löwdin's projections, Ru's d orbitals hold 7.57 electrons, and dxy + dx²−y² − (dxz + dyz)/2 − dz² is 0.00, with z along the axis of Vzz. These counts move charge from anions to cations, so they compare only between sites with like neighbours, and to about 0.03 electron. A positive imbalance makes Vzz more positive, but uneven p orbitals, which aren't counted, often outweigh it.", "The remaining notes are on the crystal's structure and ground state.", "Another structure of this formula, one built by analogy with a form of La₃RuAg, in space group Pnma, lies 19 meV per atom below the crystal."]}, "run_times": {"this_property": ["r²SCAN single point with electric field gradients, 2 runs (20 atoms): 42 s (168 k-points) and 83 s (360 k-points) on 16 vCPUs (Intel Xeon).", "r²SCAN single point (20 atoms, 168 k-points): 49 s on 16 vCPUs (AMD EPYC).", "Together these used 46 vCPU-minutes."]}}